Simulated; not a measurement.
{"formula": "BiCu3S3", "space_group": "P2_12_12_1", "property": "the electronic and static permittivities, Born charges and optical vibrations at Γ", "method": {"name": "the dielectric response, starting from the crystal as relaxed in r²SCANh", "program": "our DFT code", "run_in": "r²SCANh", "by_quantity": ["birefringence: r²SCANh, of the electrons alone, at long wavelengths; in size", "refractive index: r²SCANh, of the electrons alone, at long wavelengths"], "in_general": "Perturbation theory gives the electronic permittivity and, except in most magnets, the Born charges. Where it can't take the ground state's functional, another stands in. Harmonic vibrations give the ions' part. Against measurements, r²SCAN's electronic permittivity was typically 5% off (HSE06's 2%), at worst 31% high or 66% low, and the top frequency 3%. Across 120 crystals, r²SCAN's static permittivity was typically 4% off below 20, and 21% above. Our DFT code gives the electrons' response and force constants. A repeat uses VASP. Our own scripts take slopes where runs give only forces or Berry phases, impose symmetry and sum rules, find the modes, and apply Gonze and Lee's formulas.", "caveats": ["Our DFT code calculated the response to a field and the vibrations at Γ by perturbation theory in r²SCANh, for the relaxed crystal. The force constants come from a coarser k-mesh than usual, and are corrected by the change that r²SCAN shows between the two. The field's k-mesh was a little too coarse. So the response is corrected by two thirds of the change that r²SCAN shows from that mesh to a converged one, since HSE06's electronic permittivity changed by about that share in our tests.", "Those differ slightly, which adds to the error of any difference between the runs, and can by itself fail a check."]}, "values": {"electronic_permittivity": 8.71, "static_permittivity": 12.0, "refractive_index": 2.951, "birefringence": 0.229, "lowest_optical_vibration_at_Γ_in_cm⁻¹": 28, "highest_vibration_at_Γ_without_the_longitudinal_shift_in_cm⁻¹": 345, "highest_vibration_at_Γ_with_the_longitudinal_shift_in_cm⁻¹": 345}, "structure": {"cell": {"a": 6.681, "b": 7.785, "c": 10.42}, "sites": [["Bi", "4a", 0.1223, 0.2007, 0.2617], ["Cu", "4a", 0.0239, 0.5616, 0.5412], ["Cu", "4a", 0.0672, 0.178, 0.5966], ["Cu", "4a", 0.1337, 0.3618, 0.912], ["S", "4a", 0.0907, 0.8119, 0.4282], ["S", "4a", 0.0996, 0.8286, 0.0598], ["S", "4a", 0.1168, 0.5536, 0.7498]], "relaxed_in": "r²SCANh", "starting_structure": "a measured one from the Crystallography Open Database"}, "notes_on_the_results": {"notes": ["Our DFT code calculated the response to a field and the vibrations at Γ by perturbation theory in r²SCANh, for the relaxed crystal. The force constants come from a coarser k-mesh than usual, and are corrected by the change that r²SCAN shows between the two. The field's k-mesh was a little too coarse. So the response is corrected by two thirds of the change that r²SCAN shows from that mesh to a converged one, since HSE06's electronic permittivity changed by about that share in our tests. Uncorrected, its mean is 8.52.", "Electronic permittivity ε∞, with the ions held: 8.63 along a, 8.07 along b and 9.43 along c, with a mean of 8.71. Well below the gap and above the vibrations, the mean gives a refractive index of 2.951, and the birefringence is 0.229.", "Born charges in e, as means over directions, with their range over an element's sites: Bi +3.20, Cu +0.64 to +0.67, S −1.86 to −1.65.", "Static permittivity, with the ions free and the cell held: 11.3 along a, 10.9 along b and 13.9 along c, with a mean of 12.0. Of the 3.32 that the ions add to the mean, 0.39 comes from the vibration at 268 cm⁻¹ (kinetic energy 84% S and 10% Cu) and 0.37 from that at 36 cm⁻¹ (77% Cu and 16% S). The polar vibrations' mean frequency, weighted by what each adds and taken over inverse squares, is 84 cm⁻¹.", "Optical vibrations at Γ, without the longitudinal shift, run from 28 to 345 cm⁻¹, and number 81. The lowest one's kinetic energy is 53% Bi, 32% Cu and 16% S, and the highest one's 87% S and 13% Cu. With the field that a long polar wave brings, the highest frequency in any direction is 345 cm⁻¹."]}, "run_times": {"this_calculation": ["Our DFT code, r²SCANh DFPT Γ-point phonons with their ground state (28 atoms, 8 k-points): 69 min on 32 vCPUs (Intel Xeon).", "Our DFT code, r²SCAN DFPT Γ-point phonons with their ground state, 2 runs (28 atoms): 48 s (8 k-points) and 4.6 min (54 k-points) on 16 vCPUs (AMD EPYC).", "Our DFT code, r²SCANh single point (28 atoms, 24 k-points): 66 s on 16 vCPUs (AMD EPYC).", "Our DFT code, r²SCANh DFPT permittivity and Born charges with their ground state (28 atoms, 24 k-points): 45 min on 32 vCPUs (Intel Xeon).", "Our DFT code, r²SCAN DFPT permittivity and Born charges with their ground state (28 atoms, 24 k-points): 13 min on 16 vCPUs (Intel Xeon).", "Our DFT code, r²SCAN DFPT permittivity and Born charges with their ground state (28 atoms, 54 k-points, further k-points of its own for the field's response): 6.5 min on 16 vCPUs (Intel Xeon).", "Together these used 68 vCPU-hours."]}}